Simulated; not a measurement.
{"formula": "MgF2", "space_group": "P4_2/mnm", "property": "point defect", "of": {"defect": "Cl on F's site"}, "method": {"name": "HSE06 supercell at one k-point, with the atoms held where r²SCAN left them after a search in PBEsol, and corrected for its size", "program": "VASP 6.6.1, with our DFT code for the band gap and the permittivities, and pydefect 0.10.1 for the correction", "known_error": "This sort of defect wasn't checked systematically, but donors' levels deeper than 0.1 eV were 0.3 eV from measured ones on average, and anion vacancies' 0.5 eV."}, "notes": ["Charges from +4 to −2 were calculated, in a supercell of 78 atoms whose images lie 9.7 Å apart. There, at one mean-value k-point, away from Γ, VASP relaxed 22 defect structures with PBEsol, and then, with r²SCAN, the best at each charge that the defect held. A relaxation stops, often at its first step in the second functional, once it is predicted to gain under 4 meV more in the first or 8 meV in the second, and that gain is counted. One that runs out of steps may have up to 50 meV left. The size correction (after Kumagai and Oba) uses a static permittivity of 4.6 to 5.4 by axis.", "An electron that might trap itself beside it wasn't sought. Only the nearest neighbours are listed, so longer bonds may be left out.", "The remaining notes are on the crystal's structure and ground state.", "The gap of a halide in r²SCAN is typically 25 to 35% too narrow, by our tests."], "caution": "Some of these results are doubtful; see the notes after them.", "values": {"host_band_gap_eV": 9.47, "stable_charges": [2, 1, 0], "transition_levels": [{"charges": "+2/+1", "above_valence_band_eV": 0.25, "below_conduction_band_eV": 9.22}, {"charges": "+1/0", "above_valence_band_eV": 1.52, "below_conduction_band_eV": 7.95}]}, "structure": {"cell": {"a": 4.622, "c": 3.046}, "sites": [["Mg", "2a", 0, 0, 0], ["F", "4f", 0.303, 0.303, 0]], "relaxed_in": "r²SCAN", "starting_structure": "a calculated one from the Materials Project"}, "ground_state": {"method": "r²SCAN", "program": "our DFT code", "energy_above_hull_meV_per_atom": 0, "magnetic_order": "none"}, "notes_on_the_results": {"notes": ["VASP then ran HSE06 on three of the defect's structures and on the perfect cell, with the atoms held. Those are the states that were stable in r²SCAN or might become so, and the hybrid hasn't tested any other charge. The valence-band top is the perfect cell's highest level, moved by r²SCAN's step from its k-point to the true top, and the gap of 9.5 eV is HSE06's by our DFT code.", "As the Fermi level rises through the gap, the defect's charge goes from +2 to +1, then 0. (+2/+1) lies 0.25 eV above the valence-band top and 9.22 eV below the conduction-band bottom. (+1/0) lies 1.52 eV above the valence-band top and 7.95 eV below the conduction-band bottom. No negative state was found to be stable in the gap.", "Counting from the valence-band top, the study from r²SCAN's energies, in the same gap, has (+1/0) at 1.68 eV.", "At a charge of 0, it has 3 Mg at 2.25 to 2.29 Å, where F had 3 Mg at 1.99 Å. At a charge of +1, with one unpaired electron and 79% of the atoms' spin on one Cl, it has 3 Mg at 2.35 to 2.41 Å and 7 F at 2.73 to 2.82 Å, where F had 3 Mg at 1.99 Å and 7 F at 2.58 to 2.81 Å. At a charge of +2, it has 2 F at 1.82 to 2.02 Å, where F had 3 Mg at 1.99 Å (of which 3 Mg are now 2.38 to 2.84 Å away), and lies 0.8 Å off the site, and one F atom has moved 0.9 Å towards the defect's site.", "At a charge of +2, HSE06 leaves a force of 0.7 eV/Å, net of any in the perfect cell, on an atom, so that state might gain up to some tenths of an eV by relaxing.", "That near the valence-band top, and at so high a charge, (+2/+1) may not lie in the gap at all, given the error of the correction for the cell's size.", "In the study in r²SCAN, the last hole at a charge of +2 is bound hardly more deeply, if at all, than one that traps itself in the perfect crystal, which gains 1.42 eV with its self-interaction avoided. So it may belong or pass to the host, and that charge may not be stable. HSE06 often makes so wide a gap too narrow, by a few tenths of an eV or, in the widest, by over 2 eV, so levels may lie further from one edge or both than is given, and one just inside the true gap may be missed.", "The remaining notes are on the crystal's structure and ground state.", "The crystal's relaxation began in space group Pnnm with 6 atoms in the primitive cell, and ended within 0.03 Å of the higher symmetry of space group P4_2/mnm."]}, "run_times": {"this_property": ["Our DFT code, r²SCAN single point (6 atoms, 128 k-points): 4 s on 4 vCPUs (AMD EPYC).", "Our DFT code, HSE06 single point with band energies (6 atoms, 108 k-points, bands at 2 k-points): 10 s on 16 vCPUs (AMD EPYC).", "Our DFT code, r²SCAN single point with band energies (6 atoms, 490 k-points, bands at 4 k-points): 8 s on 4 vCPUs (AMD EPYC).", "Our DFT code, r²SCAN DFPT Γ-point phonons, permittivity and Born charges with their ground state (6 atoms, 128 k-points, further k-points of its own for the field's response): 13 s on 4 vCPUs (AMD EPYC).", "pydefect, finite-size charge corrections, 24 runs: 2 to 3 s each on 4 vCPUs (AMD EPYC), summing to 54 s.", "Its runs, timed or not, include those on the perfect crystal, and the semilocal search for the defect's structures."]}}